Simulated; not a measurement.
{"formula": "SrCu2Al", "space_group": "P6_3/mmc", "property": "plasma frequency and Fermi velocity", "method": {"name": "r²SCAN", "program": "The DFT code and BoltzTraP2 26.3.1", "known_error": "In our tests on 28 metals, its plasma frequencies missed the measured ones by 13% in the median and were mostly too high, most of all in the magnets Fe and FeSn, at 1.7 and 2.6 times the measured."}, "notes": ["BoltzTraP2 interpolated the bands from 260 irreducible k-points. The sums over the Fermi surface are at 300 K, without spin–orbit coupling. The plasma frequency is Drude's, unscreened. All electrons are taken to have one mean free path λ, which isn't calculated. Correlations that make electrons heavier are left out."], "structure": {"cell": {"a": 4.262, "c": 10.756}, "sites": [["Sr", "2c", "1/3", "2/3", 0.25], ["Cu", "4f", "1/3", "2/3", 0.5308], ["Al", "2a", 0, 0, 0]], "relaxed_in": "r²SCAN", "starting_structure": "a calculated one from the Alexandria database"}, "values": {"plasma_frequency_eV": 5.66, "rms_fermi_velocity_1e5_m_per_s": 7.78, "resistivity_times_mean_free_path_1e-16_ohm_m2": 13.0, "lowest_plasma_frequency_eV": 2.65, "highest_plasma_frequency_eV": 6.68, "resistivity_times_mean_free_path_along_best_axis_1e-16_ohm_m2": 9.66, "resistivity_times_mean_free_path_along_worst_axis_1e-16_ohm_m2": 40.9}, "ground_state": {"method": "r²SCAN", "program": "dft", "energy_above_hull_meV_per_atom": 0, "magnetic_order": "none"}, "notes_on_the_results": {"notes": ["The plasma frequency is 6.68 eV in the ab plane and 2.65 along c, with a root mean square of 5.66. On their own k-mesh, these sums have 0.43 states per eV and atom at the Fermi level.", "The resistivity times λ is 9.66 × 10⁻¹⁶ Ω m² in the ab plane and 40.9 along c, with a harmonic mean of 13.0."]}, "run_times": {"this_property": ["r²SCAN single point with band energies, 2 runs (8 atoms, 324 k-points): 10 s (bands at 48 k-points) and 16 s (bands at 120 k-points) on 4 vCPUs (AMD EPYC).", "r²SCAN single point with band energies, 3 runs (8 atoms, 324 k-points): from 8 s (bands at 260 k-points) to 13 s (bands at 320 k-points) on 16 vCPUs (AMD EPYC), summing to 30 s.", "BoltzTraP2, band interpolation and Boltzmann transport, 3 runs (8 atoms, 6 bands): from 10 s (120 irreducible k-points) to 13 s (48 irreducible k-points) on 4 vCPUs (AMD EPYC), summing to 34 s.", "Together these used 12 vCPU-minutes."]}}